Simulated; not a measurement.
{"formula": "MgZnSe2", "space_group": "Pmc2_1", "property": "point defect", "of": {"defect": "interstitial Se"}, "method": {"name": "HSE06 supercell at one k-point, with the atoms held where r²SCAN+rVV10 left them after a search in PBEsol, and corrected for its size", "program": "VASP 6.6.1, with our DFT code for the band gap and the permittivities, and pydefect 0.10.1 for the correction"}, "notes": ["Charges from +2 to −2 were calculated, in a supercell of 48 atoms whose images lie 9.8 Å apart. There, at one mean-value k-point, away from Γ, VASP relaxed 16 defect structures with PBEsol, and then, with r²SCAN+rVV10, the best at each charge that the defect held. A relaxation stops, often at its first step in the second functional, once it is predicted to gain under 4 meV more in the first or 8 meV in the second, and that gain is counted. One that runs out of steps may have up to 50 meV left. The size correction (after Kumagai and Oba) uses a static permittivity of 7.6 to 8.1 by axis.", "Only its likeliest places were calculated, so a lower one may have been missed. Only the nearest neighbours are listed, so longer bonds may be left out.", "The remaining notes are on the crystal's structure and ground state.", "The gap in r²SCAN+rVV10 is typically 20 to 30% too narrow, by our tests."], "caution": "Some of these results are doubtful; see the notes after them.", "structure": {"cell": {"a": 4.081, "b": 7.11, "c": 6.685}, "sites": [["Mg", "2a", 0, 0.1706, 0], ["Zn", "2b", 0.5, 0.3363, 0.4994], ["Se", "2a", 0, 0.1738, 0.3841], ["Se", "2b", 0.5, 0.3436, 0.8662]], "relaxed_in": "r²SCAN+rVV10", "starting_structure": "a calculated one from the Alexandria database"}, "values": {"host_band_gap_eV": 3.0, "stable_charges": [0, -2], "further_charges_may_be_stable": true, "transition_levels": [{"charges": "0/-2", "above_valence_band_eV": 2.81, "below_conduction_band_eV": 0.19}]}, "ground_state": {"method": "r²SCAN+rVV10", "program": "our DFT code", "energy_above_hull_meV_per_atom": 27, "magnetic_order": "none"}, "notes_on_the_results": {"notes": ["VASP then ran HSE06 on four of the defect's structures and on the perfect cell, with the atoms held. Those are the states that were stable in r²SCAN or might become so, and the hybrid hasn't tested any other charge. The valence-band top is the perfect cell's highest level, moved by r²SCAN's step from its k-point to the true top, and the gap of 3.0 eV is HSE06's by our DFT code.", "As the Fermi level rises through the gap, the defect's charge goes from 0 to −2. (0/−2) lies 2.81 eV above the valence-band top and 0.19 eV below the conduction-band bottom. It takes more than one electron at once (negative U), and there the charge −1 lies 0.24 eV higher. No positive state was found to be stable in the gap.", "Counting from the valence-band top, the study from r²SCAN+rVV10's energies, in the same gap, has (0/−2) at 2.72 eV.", "At a charge of −2, it has 2 Zn at 2.55 to 2.96 Å, 4 Mg at 2.62 Å and 3 Se at 3.08 Å. At a charge of 0, it has 1 Zn at 2.39 Å, 1 Se at 2.44 Å and 2 Mg at 2.68 Å, and one Se atom has moved 1.3 Å away from it.", "At a charge of +1, r²SCAN+rVV10's own state would be stable. It is left out, since this method can't put a further hole's energy on the same footing as the trapped first one's, so the defect may well turn positive. That near the conduction-band bottom, and at so high a charge, (0/−2) may not lie in the gap at all, given the error of the correction for the cell's size.", "HSE06 often makes so wide a gap too narrow, by a few tenths of an eV or, in the widest, by over 2 eV, so levels may lie further from one edge or both than is given, and one just inside the true gap may be missed.", "Another form of this crystal is 3 meV per atom lower, so this one may be unstable to a distortion that this supercell can't hold."], "on_the_method": {"known_error": "This sort of defect wasn't checked systematically, but donors' levels deeper than 0.1 eV were 0.3 eV from measured ones on average, and anion vacancies' 0.5 eV."}}, "run_times": {"this_property": ["Our DFT code, r²SCAN single point, 2 runs (8 atoms): 7 s (54 k-points) and 10 s (192 k-points) on 4 vCPUs (AMD EPYC).", "Our DFT code, r²SCAN single point with band energies, 2 runs (8 atoms, 54 k-points): 8 s (bands at 4 k-points) and 16 s (bands at 78 k-points) on 4 vCPUs (AMD EPYC).", "Our DFT code, HSE06 single point (8 atoms, 54 k-points): 43 s on 16 vCPUs (Intel Xeon).", "Our DFT code, r²SCAN single point with band energies (8 atoms, 108 k-points, bands at 4 k-points): 7 s on 4 vCPUs (AMD EPYC).", "Our DFT code, r²SCAN DFPT Γ-point phonons, permittivity and Born charges with their ground state (8 atoms, 90 k-points, further k-points of its own for the field's response): 95 s on 16 vCPUs (Intel Xeon).", "pydefect, finite-size charge corrections, 27 runs: 2 to 3 s each on 4 vCPUs (AMD EPYC), summing to 64 s.", "Its runs, timed or not, include those on the perfect crystal, and the semilocal search for the defect's structures."]}}